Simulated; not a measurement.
{"step": "Cu(hfac)(vtms)* → Cu(vtms)* + hfac*", "covered_by": "H*, 25 in the cell, or 13.7 a nm²", "abbreviations": {"vtms": "vinyltrimethylsilane, SiC5H12", "hfac": "hexafluoroacetylacetonate, C5HO2F6"}, "face": "θ-CuAl₂(001)", "about": "Part of a network of reactions for the thermal atomic layer deposition of CuAl2 on itself. The slab was cut from the crystal at rev-vdW-DF2's lattice (a = 6.044, c = 4.870 Å), and is 7.1 Å thick, with its lowest 55% of atoms held and Al outermost. In rev-vdW-DF2 it had the lowest surface energy of 29 endings of 9 low-index faces that aren't polar, each in its smallest cell, at chemical potentials midway between those of the film's equilibria with its two neighbouring solids. In rev-vdW-DF2's tests of this slab with Cl, CO and an adatom, a finer k-mesh than the energies' moved an energy of adsorption by up to 0.07 eV (5.8%), a wider cell (where the site was the same) by 0.02 eV (1.8%), and more held layers by 0.10 eV (8.0%), where the percentages are of those energies' mean size. The film is taken to be this form of the crystal, though it may grow in another, or be amorphous.", "method": "Plane-wave PAW DFT in our DFT code. rev-vdW-DF2 made the structures and vibrations, from starts that learned potentials proposed, and r²SCAN+rVV10, optB88-vdW and RPBE are single points on those structures. optB88-vdW is close kin to rev-vdW-DF2, so their agreement shows little. RPBE has no dispersion, so it binds large fragments too weakly, to the slab and to each other. A star marks what is adsorbed. Energies are electronic, with no zero-point energy unless they say so. PET-MAD ran with D3 dispersion. The slab is Al80Cu30, with its lowest 60 atoms held, in a cell of 1.83 nm² by 27.5 Å, with a dipole correction. Its k-mesh is 2×2 shifted for structures and 3×3 for energies, which are extrapolated from a Gaussian smearing of 0.2 eV. Each energy had a search for lower electronic states. rev-vdW-DF2's also tested for a magnet, and the other methods have spin only where it found one. In a bond or a structure the slab's atoms are marked (s) and the layer's (l), and z is from the slab's highest atom under the layer alone. Atoms count as bonded within 1.22 times the sum of their covalent radii plus 0.1 Å, and hollows of different stacking aren't told apart. Wavenumbers are with the slab held still, so by the reduced mass the stretch of a bond to one of its atoms is too low, by up to about half where that atom is much the lighter. The layer is held still too, so the stretch of a heavy atom's bond to one of its light atoms can be several times too low. The layer's copies are spectators, and whatever the equation names is added to them. Every structure has that same count, which stay whole on the slab but are arranged anew, and its energy is taken against the layer alone, as its own search arranged it, which needn't be the lowest way. What is added can squeeze the spectators into the rest of a small cell, which can cost more than on a wide face at this coverage. Only a metal atom that is added, bare or in a complex, may bond to spectators, and not if one of its ligands is their like. Any other bond to one counts as another species, and so as another step. Whether such a layer would form, or last at a process's temperature, isn't tested here. Each reactant and product is at its lowest found, in a cell of its own with the whole layer. But Cu(hfac)(vtms)* was sought by landing the free molecule, so a lower form may lie behind a barrier. A path may pass through such a form, and the values still count from the given one.", "the_layer_alone_in_rev-vdW-DF2": {"copies_by_their_bonds": {"H to 2 Al": 12, "H to 1 Al": 11, "H to 1 Al and 1 Cu": 2}, "copies_under_a_slab_atom": 1, "it_rebuilds_the_face": "It moves atoms of the slab by up to about 1.4 Å."}, "search": "The learned potential PET-MAD began 32 scans, tried tops in 80 further arrangements of the spectators, and refined the lowest. DFT tried 3 of its lowest paths, and a lower one may exist. Moves between sites, of the spectators too, are taken to be faster than the step.", "known_errors": ["Against 15 barriers of small molecules on Ru, Rh, Ir and NiAl, derived from measurements (three are those of functionals that match molecular beams, one of them RPBE), the mean absolute error was 0.41 eV (46% of the mean size) in rev-vdW-DF2, 0.50 (55%) in r²SCAN+rVV10, 0.35 (39%) in optB88-vdW and 0.16 (18%) in RPBE. On average rev-vdW-DF2 put the 7 from the gas 0.56 eV (77%) too low, the 5 splittings on the surface 0.29 eV (31%) too low and the 3 recombinations 0.28 eV (22%) too high. In rev-vdW-DF2, 29 differences between them of over 0.2 eV (0.87 on average) were 58% off, and 86% had the right sign. So rev-vdW-DF2 missed our pass mark (0.2 eV and 25%, with differences under 50% off and 85% right in sign). RPBE met it. Trends between faces are barely tested. No measured case had a halogen, a precursor or a large ligand, or was on Mo or a silicide.", "In all 26 whole reactions that were checked against tabulated enthalpies (of metal halides, carbonyls and RuO₄), all four methods put the way from the gaseous precursor to the film too far uphill, by a mean 1.6 to 1.9 eV a molecule (47% to 57% of the mean size). Their spread doesn't show this error, and how it's shared among the steps is unknown.", "That check is of clean faces. Among spectators only two values were checked, water's binding among O on Ru and CO's barrier to burning among O on Rh (with 0.44 of a layer, against the measured 0.5), and the mean absolute error was 0.18 eV (20% of the mean size) in rev-vdW-DF2, 0.33 (37%) in r²SCAN+rVV10, 0.18 (21%) in optB88-vdW and 0.27 (30%) in RPBE. These are too few for a pass.", "A lower arrangement may exist. A fragment that is no step's reactant has seldom had such a start.", "Of 161 random states and tops on covered faces, a search twice as long from another seed found one lower by over 0.1 eV for 29 (18%), by 1.12 eV at most, and only a higher one for 25. It found one for 1 of the 2 that had none.", "In 14 random cases with no spin in the narrower cells, VASP's r²SCAN+rVV10 gave the saddles' heights over their two ends within 0.008 eV of this program's on average (1.0% of their mean size), and 0.04 eV at worst."], "outcome": "The top is a saddle that was converged on DFT's forces, with a negative curvature along its mode. DFT relaxations from its two sides gave the structures before and after it. Those could stop at 0.05 eV/Å, so either may be a shelf and no true minimum.", "top_above_the_reactants_eV": {"covered": {"rev-vdW-DF2": 0.04, "r²SCAN+rVV10": 0.09, "optB88-vdW": 0.02, "RPBE": -0.02, "range": "0.11 eV, of values near zero (0.07 eV without RPBE)"}, "clean": {"rev-vdW-DF2": 0.12, "r²SCAN+rVV10": 0.23, "optB88-vdW": 0.09, "RPBE": 0.09}}, "top_above_the_free_molecule_eV": {"covered": {"rev-vdW-DF2": -2.64, "r²SCAN+rVV10": -2.62, "optB88-vdW": -3.11, "RPBE": -0.12, "range": "2.99 eV, 141% of their mean size (0.49 eV without RPBE)", "signs": "agree"}, "clean": {"rev-vdW-DF2": -3.23, "r²SCAN+rVV10": -3.32, "optB88-vdW": -3.6, "RPBE": -1.15}}, "rise_of_the_top_from_the_clean_face_eV": {"rev-vdW-DF2": 0.59, "r²SCAN+rVV10": 0.7, "optB88-vdW": 0.48, "RPBE": 1.03, "range": "0.55 eV, 79% of their mean size (0.22 eV without RPBE)", "signs": "agree"}, "entrance": "PET-MAD pressed the molecule through the layer onto the slab and lifted it off in several ways, and DFT relaxed only the highest point of the lowest one or two, with the height of its centre held and springs that keep its bonds from stretching far, which can raise it. A point whose layer then moved by over 0.8 Å is passed over, so the easiest way in may be lower. It lay 3.7 Å from the slab, and at -0.51 eV against the free molecule in rev-vdW-DF2. So no clear barrier over the gas was seen, but the potential may hide one further in. The layer moved by up to 0.4 Å in that relaxation, so a point further in may lie higher.", "rates": {"about": "By transition-state theory, at kT/h over the highest in free energy of the top and the two sides, with no tunnelling, diffusion or count of equivalent paths. Where two fragments meet, a constant is per site, and is to be multiplied by both coverages. The adsorbate's atoms vibrate harmonically on a rigid slab, with imaginary modes and those under 50 cm⁻¹ raised to that, which understates the entropy of what is loosely bound. They leave out the layer's own vibrations and the entropy of its arrangements. The products apart have no energy here, so no rise to them is counted.", "°C": [200, 300, 400], "forward": {"rev-vdW-DF2_zero_point_change_to_the_top_eV": -0.01, "rev-vdW-DF2_prefactor_over_the_top_at_300_°C_per_s": "4.0e+12", "log10_rate_constant_per_s": {"rev-vdW-DF2": [12.3, 12.3, 12.4], "r²SCAN+rVV10": [11.8, 12.0, 12.1], "optB88-vdW": [12.5, 12.5, 12.5], "RPBE": [12.9, 12.9, 12.9], "range": [1.1, 0.9, 0.8], "range_without_RPBE": [0.7, 0.5, 0.4]}}, "from_the_gas": {"about": "Of an ideal gas that is trapped at every collision, and then either leaves or takes this step, on 15 sites a nm². It assumes a free way to where the path begins, which may be a ready hole in the layer, so the real chance may be orders of magnitude lower.", "collisions_per_site_and_s_at_10_Pa": [4200.0, 3800.0, 3500.0], "log10_chance_per_collision_if_the_way_in_is_free": {"rev-vdW-DF2": [0.0, 0.0, 0.0], "r²SCAN+rVV10": [0.0, 0.0, 0.0], "optB88-vdW": [0.0, 0.0, 0.0], "RPBE": [-6.3, -6.4, -6.5], "range": [6.3, 6.4, 6.5], "range_without_RPBE": [0.0, 0.0, 0.0]}}}, "in_rev-vdW-DF2": {"apart": {"Cu(hfac)(vtms)*": "Cu to 3 Al; O to 1 Al; C to 1 Al; O to 2 Al"}, "along_the_path": {"before": {"eV_against_the_top_on_the_structures_mesh": -0.05, "parting_Cu1–O20_Å": 2.1, "bonded": "Cu to 3 Al; O to 1 Al; C to 1 Al; O to 2 Al"}, "top": {"eV_against_the_top_on_the_structures_mesh": 0.0, "parting_Cu1–O20_Å": 2.44, "bonded": "Cu to 3 Al; O to 1 Al; C to 1 Al; O to 2 Al"}, "after": {"eV_against_the_top_on_the_structures_mesh": -0.37, "parting_Cu1–O20_Å": 3.58, "bonded": "Cu to 3 Al; O to 1 Al; C to 1 Al; O to 2 Al; Cu to a spectator's H"}}, "at_the_top": {"bonds_to_the_slab_Å": {"Cu1–Al(s)": [2.48, 2.52, 2.87], "O20–Al(s)": [1.8], "C21–Al(s)": [2.08], "O25–Al(s)": [1.88, 2.01]}, "own_bonds_Å": {"Cu1–C2": 2.17, "Cu1–C5": 2.18, "C2–C5": 1.37, "C5–Si7": 1.9, "Si7–C8": 1.88, "Si7–C12": 1.88, "Si7–C16": 1.87, "O20–C21": 1.45, "C21–C22": 1.5, "C22–C24": 1.34, "C24–O25": 1.37, "C24–C26": 1.51, "C26–F27": 1.36, "C26–F28": 1.35, "C26–F29": 1.35, "C21–C30": 1.53, "C30–F31": 1.37, "C30–F32": 1.36, "C30–F33": 1.36}, "bader_charge_e": -2.66, "bader_charges_e": {"Cu1": -0.27, "C2": -0.11, "C5": -0.7, "Si7": 2.79, "C8": -0.72, "C12": -0.7, "C16": -0.72, "O20": -1.25, "C21": -0.04, "C22": 0.01, "C24": 0.51, "O25": -1.44, "C26": 1.76, "F27": -0.63, "F28": -0.62, "F29": -0.62, "C30": 1.68, "F31": -0.63, "F32": -0.63, "F33": -0.65}, "work_function_eV": {"the_layer_alone": 5.19, "with_it": 4.71}, "wavenumbers_cm-1": "51i 31 38 48 54 59 59 65 67 77 88 96 107 114 131 136 140 154 159 166 171 188 207 212 217 230 235 262 273 277 299 342 350 381 394 410 446 469 500 522 547 563 594 596 632 642 666 668 681 685 690 701 747 753 817 833 834 838 841 912 912 957 965 1012 1023 1051 1066 1079 1090 1123 1179 1235 1236 1240 1243 1249 1307 1363 1387 1394 1397 1407 1411 1416 1515 1651 2935 2938 2947 3002 3003 3012 3013 3017 3021 3034 3036 3093 3098", "to_the_nearest_spectators_Å": ["H11–H(l) 2.25", "F33–H(l) 2.32", "H18–H(l) 2.42"], "structure_Å": "Cu1 0.00 0.00 1.03; C2 -0.97 0.47 2.91; H3 -0.91 1.57 2.93; H4 -1.97 0.06 2.81; C5 0.12 -0.32 3.18; H6 1.06 0.19 3.38; Si7 0.05 -2.17 3.61; C8 -1.56 -2.87 2.93; H9 -2.44 -2.41 3.40; H10 -1.61 -3.96 3.09; H11 -1.63 -2.70 1.85; C12 0.05 -2.22 5.49; H13 0.96 -1.76 5.90; H14 0.02 -3.27 5.84; H15 -0.82 -1.70 5.91; C16 1.56 -3.06 2.96; H17 2.47 -2.67 3.43; H18 1.67 -2.95 1.87; H19 1.49 -4.14 3.18; O20 2.41 -0.37 1.14; C21 3.55 0.43 1.52; C22 3.12 1.54 2.44; H23 2.95 1.34 3.50; C24 2.97 2.78 1.97; O25 3.27 3.07 0.67; C26 2.52 3.94 2.84; F27 1.24 4.30 2.56; F28 3.30 5.02 2.67; F29 2.55 3.60 4.15; C30 4.56 -0.40 2.30; F31 4.08 -0.83 3.50; F32 5.67 0.34 2.56; F33 4.99 -1.53 1.66; Al(s) -0.56 -1.26 -1.03; Al(s) 2.23 -0.78 -0.61; Al(s) 0.23 1.38 -1.07; Al(s) 4.17 1.48 -0.17; Al(s) 2.41 3.62 -0.90; H(l) -1.42 -3.69 -0.17; H(l) 3.75 -1.60 -0.30; H(l) 0.50 -4.80 0.83"}}, "notes": ["Cu(hfac)(vtms)* is bound differently on the clean face (Cu to 3 Al; O to 1 Al (×2); C to 1 Al), so the two faces' values are of unlike states."], "doubts": ["Some of these results are doubtful; see the notes after them."], "notes_on_the_results": {"doubts": ["Cu(hfac)(vtms)*, with the layer, moves an atom of the slab by about 1.41 Å, so it doesn't simply lie on the face as that was cut.", "On PET-MAD 12 of 112 starts of Cu(hfac)(vtms)* broke up, so it may split where it reaches the slab, as most of those starts put it in a ready hole in the layer. Its state is only the lowest that stayed whole.", "On PET-MAD 40 of 112 starts of Cu(hfac)(vtms)* on the clean face broke up, so it may split as it lands. Its state is only the lowest that stayed whole.", "The top, with the layer, moves an atom of the slab by about 1.42 Å, so it doesn't simply lie on the face as that was cut."]}, "run_times": ["a search for a fragment's layers with the learned potential PET-MAD (153 atoms): 3,264 s on 16 vCPUs (AMD EPYC).", "anneals by molecular dynamics, and relaxations with a learned potential, and not DFT (135 atoms): 103 s on one shared H100.", "relaxations with a learned potential, and not DFT (135 atoms): 2 s on one shared H100.", "rev-vdW-DF2 relaxation of a slab in our DFT code, 5 runs (135 atoms): 84 to 272 s each on 16 vCPUs (AMD EPYC, Intel Xeon).", "rev-vdW-DF2 single point on a slab in our DFT code, with a search for lower electronic states, 4 runs (135 to 168 atoms): 34 to 983 s each on 16 vCPUs (AMD EPYC, Intel Xeon).", "a search for a fragment's poses with the learned potential PET-MAD (143 atoms): 3,573 s on 16 vCPUs (AMD EPYC).", "a search for a step's saddles with the learned potential PET-MAD, 2 runs (143 to 168 atoms): 2,735 to 3,357 s each on 16 vCPUs (AMD EPYC, Intel Xeon).", "a search for a fragment's poses among spectators with the learned potential PET-MAD (168 atoms): 5,455 s on 16 vCPUs (Intel Xeon).", "rev-vdW-DF2 search for a saddle and its ends in our DFT code, with the learned potential PET-MAD choosing the steps (168 atoms): 3,547 s on 16 vCPUs (Intel Xeon).", "r²SCAN+rVV10 single point on a slab in our DFT code, with a search for lower electronic states, 2 runs (135 to 168 atoms): 271 to 276 s each on 16 vCPUs (AMD EPYC, Intel Xeon).", "optB88-vdW single point on a slab in our DFT code, with a search for lower electronic states, 2 runs (135 to 168 atoms): 179 to 224 s each on 16 vCPUs (Intel Xeon).", "RPBE single point on a slab in our DFT code, with a search for lower electronic states, 2 runs (135 to 168 atoms): 71 to 162 s each on 16 vCPUs (AMD EPYC, Intel Xeon).", "rev-vdW-DF2 force constants of an adsorbate by finite differences in our DFT code, 6 runs (168 atoms): 967 to 3,102 s each on 16 vCPUs (AMD EPYC, Intel Xeon)."]}